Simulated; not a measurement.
{"formula": "Sb4Se3", "space_group": "R-3m", "property": "band gap", "method": {"name": "HSE06, without phonons or spin–orbit coupling, but for the values that name the coupling", "program": "dft", "known_error": "In our tests HSE06 closed several narrow gaps, of up to 0.3 eV, and an optical one of 0.75 eV. A zero can also be false where the real crystal has a lower symmetry."}, "notes": ["The calculation keeps the crystal's symmetry, so it could miss a gap that needs orbitals or charges to order, or atoms to pair."], "values": {"band_gap_eV": 0.0, "band_gap_with_spin_orbit_eV": 0.0}, "structure": {"cell": {"a": 4.12, "c": 81.28}, "sites": [["Sb", "6c", 0, 0, 0.0352], ["Sb", "6c", 0, 0, 0.2469], ["Sb", "6c", 0, 0, 0.3177], ["Sb", "6c", 0, 0, 0.4647], ["Se", "6c", 0, 0, 0.1086], ["Se", "6c", 0, 0, 0.1837], ["Se", "6c", 0, 0, 0.4011]], "relaxed_in": "r²SCAN+rVV10", "starting_structure": "a calculated one, made by putting other elements into a structure from the Materials Project or the Crystallography Open Database and relaxing it with the learned potential PET-OMat"}, "ground_state": {"method": "r²SCAN+rVV10", "program": "dft", "energy_above_hull_meV_per_atom": 22, "band_gap_eV": 0.0, "band_gap_with_spin_orbit_eV": 0.0, "magnetic_order": "none"}, "notes_on_the_results": {"notes": ["The valence and conduction bands overlap, by at least 0.42 eV.", "When HSE06 is made self-consistent with spin–orbit coupling, any gap is still under 0.05 eV."]}, "run_times": {"this_property": ["HSE06 single point with band energies (14 atoms, 49 k-points, bands at 7 k-points): 3.9 min on 16 vCPUs (AMD EPYC).", "HSE06+SOC single point with band energies (14 atoms, 49 k-points, bands at 1 k-point): 15 min on 16 vCPUs (AMD EPYC).", "Together these used 5.0 vCPU-hours."]}}